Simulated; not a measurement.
{"material": "amorphous Ta₀.₆B₀.₄O₂.₁ on GaN", "family": "amorphous insulators on GaN and silicon carbide", "design": {"channel": "GaN", "host": "Ta", "guest": "B", "share": 0.4, "nitrogen": 0}, "what": "one periodic stack of amorphous Ta₀.₆B₀.₄O₂.₁ and GaN(0001), with two interfaces", "formula": "Ga120Ta22B14H18N120O85", "method": "Quenched from the melt with the learned potential PET-MAD, and partly relaxed in r²SCAN with the channel's inner planes held. The barriers use this stack's line-up, HSE06 edges for the channel, and dielectric-dependent PBE0 edges for the vibrating glass. The channel is two mirrored halves, whose backs are capped with hydrogen and face each other across a gap.", "check_against_measurements": {"summary": "Barriers for holes were compared with 18 photoemission values from three groups, mostly of simple oxides on GaN. A change of insulator within one group's values was 0.63 eV off, against 1.03 eV for predicting no change, but among the metal oxides alone it was hardly better than predicting no change. Barriers for electrons failed the same check (1.6 eV off, no better than no change), and oxynitrides, the interface's own dipole and the other properties are unchecked.", "properties": {"barrier for holes": {"bar": "missed, with an error in a change of 0.63 eV, where 0.5 was allowed and predicting no change gives 1.03", "least_change_taken_as_resolved": "0.65 eV"}}, "failed": {"barrier for electrons": "an error in a change of 1.63 eV, against a bar of 0.50 and 1.60 for predicting no change"}}, "known_limit": "Against 12 measured cases on GaN and SiC, ten of this method's conduction edges were within about 0.8 eV, as often high as low. MgO's was about 3 eV too low, and that of an oxide of Al and Ti 1.5 eV too high. So a change in the barrier for electrons between insulators was no better than predicting none.", "caveats": ["By our own rule, a cell is partly crystallised if its cations' strongest Bragg peak is over half a perfect crystal's. Glassy ones have 0.15 to 0.4 of it, and some lie between.", "The hybrid's gaps of these glasses can miss those of real films by about 2 eV either way. Silica's is 9.9 eV against a measured 8.9 (Afanas'ev and Stesmans, 2000), and MgO's barriers on GaN are 2.3 eV for holes and 0.1 for electrons, against a measured 1.2 and 2.8 (Supardan and colleagues, 2019)."], "against_photoemission": "This very pair wasn't compared. In the check's Ta₂O₅ on GaN, the insulator's conduction edge over the channel's valence edge is 0.78 eV above one group's measured value, and the barrier for holes is 0.44 eV above one group's measured value. This design may miss by another amount.", "quench_ps": 13.8, "partly_crystallised": false, "strongest_bragg_peak_of_the_cations": 0.25, "barriers_ev": {"electrons": 1.497, "holes": 1.8}, "r2scan_gap_at_one_k_point_ev": 2.409, "largest_force_left_ev_angstrom": 0.163, "structure_from_learned_potential": {"lattice_angstrom": [[9.567, 5.524, 0.0], [-9.567, 5.524, 0.0], [0.0, 0.0, 46.672]], "sites_fractional": [["Ga", 0.0008, 0.4983, 0.5989], ["Ga", 0.1675, 0.8321, 0.5995], ["Ga", 0.0067, 0.0046, 0.603], ["Ga", 0.1685, 0.3366, 0.5996], ["Ga", 0.3334, 0.6669, 0.5995], ["Ga", 0.3451, 0.1669, 0.6003], ["Ga", 0.5012, 0.4986, 0.6014], ["Ga", 0.6706, 0.8378, 0.6006], ["Ga", 0.5007, 0.9982, 0.5999], ["Ga", 0.672, 0.3318, 0.6024], ["Ga", 0.8314, 0.6639, 0.6009], ["Ga", 0.8341, 0.1691, 0.6019], ["N", 0.1679, 0.6672, 0.5863], ["N", 0.3322, 0.9949, 0.5861], ["N", 0.1756, 0.1694, 0.5883], ["N", 0.3362, 0.5012, 0.5872], ["N", 0.5021, 0.8332, 0.5865], ["N", 0.5079, 0.3363, 0.5874], ["N", 0.6673, 0.6681, 0.5881], ["N", 0.8404, 0.0042, 0.5884], ["N", 0.6657, 0.1636, 0.5869], ["N", 0.834, 0.5001, 0.5866], ["N", 0.9998, 0.8347, 0.5885], ["N", 0.0004, 0.3323, 0.5864], ["Ga", 0.167, 0.6669, 0.5449], ["Ga", 0.3333, 0.9992, 0.5449], ["Ga", 0.1679, 0.1666, 0.546], ["Ga", 0.334, 0.5002, 0.5454], ["Ga", 0.5004, 0.8337, 0.5452], ["Ga", 0.5018, 0.3339, 0.5458], ["Ga", 0.6666, 0.6667, 0.5459], ["Ga", 0.8347, 0.0011, 0.5462], ["Ga", 0.6666, 0.1666, 0.5456], ["Ga", 0.8327, 0.4996, 0.5454], ["Ga", 0.9996, 0.8338, 0.546], ["Ga", 0.9995, 0.3328, 0.5451], ["N", 0.0, 0.5, 0.5318], ["N", 0.1667, 0.8333, 0.5318], ["N", 0.0, 0.0, 0.5318], ["N", 0.1667, 0.3333, 0.5318], ["N", 0.3333, 0.6667, 0.5318], ["N", 0.3333, 0.1667, 0.5318], ["N", 0.5, 0.5, 0.5318], ["N", 0.6667, 0.8333, 0.5318], ["N", 0.5, 0.0, 0.5318], ["N", 0.6667, 0.3333, 0.5318], ["N", 0.8333, 0.6667, 0.5318], ["N", 0.8333, 0.1667, 0.5318], ["Ga", 0.0, 0.5, 0.4899], ["Ga", 0.1667, 0.8333, 0.4899], ["Ga", 0.0, 0.0, 0.4899], ["Ga", 0.1667, 0.3333, 0.4899], ["Ga", 0.3333, 0.6667, 0.4899], ["Ga", 0.3333, 0.1667, 0.4899], ["Ga", 0.5, 0.5, 0.4899], ["Ga", 0.6667, 0.8333, 0.4899], ["Ga", 0.5, 0.0, 0.4899], ["Ga", 0.6667, 0.3333, 0.4899], ["Ga", 0.8333, 0.6667, 0.4899], ["Ga", 0.8333, 0.1667, 0.4899], ["N", 0.1667, 0.6667, 0.4762], ["N", 0.3333, 1.0, 0.4762], ["N", 0.1667, 0.1667, 0.4762], ["N", 0.3333, 0.5, 0.4762], ["N", 0.5, 0.8333, 0.4762], ["N", 0.5, 0.3333, 0.4762], ["N", 0.6667, 0.6667, 0.4762], ["N", 0.8333, 1.0, 0.4762], ["N", 0.6667, 0.1667, 0.4762], ["N", 0.8333, 0.5, 0.4762], ["N", 0.0, 0.8333, 0.4762], ["N", 1.0, 0.3333, 0.4762], ["Ga", 0.1667, 0.6667, 0.4342], ["Ga", 0.3333, 1.0, 0.4342], ["Ga", 0.1667, 0.1667, 0.4342], ["Ga", 0.3333, 0.5, 0.4342], ["Ga", 0.5, 0.8333, 0.4342], ["Ga", 0.5, 0.3333, 0.4342], ["Ga", 0.6667, 0.6667, 0.4342], ["Ga", 0.8333, 1.0, 0.4342], ["Ga", 0.6667, 0.1667, 0.4342], ["Ga", 0.8333, 0.5, 0.4342], ["Ga", 0.0, 0.8333, 0.4342], ["Ga", 1.0, 0.3333, 0.4342], ["N", 0.0, 0.5, 0.4205], ["N", 0.1667, 0.8333, 0.4205], ["N", 0.0, 0.0, 0.4205], ["N", 0.1667, 0.3333, 0.4205], ["N", 0.3333, 0.6667, 0.4205], ["N", 0.3333, 0.1667, 0.4205], ["N", 0.5, 0.5, 0.4205], ["N", 0.6667, 0.8333, 0.4205], ["N", 0.5, 0.0, 0.4205], ["N", 0.6667, 0.3333, 0.4205], ["N", 0.8333, 0.6667, 0.4205], ["N", 0.8333, 0.1667, 0.4205], ["Ga", 0.0, 0.5, 0.3786], ["Ga", 0.1667, 0.8333, 0.3786], ["Ga", 0.0, 0.0, 0.3786], ["Ga", 0.1667, 0.3333, 0.3786], ["Ga", 0.3333, 0.6667, 0.3786], ["Ga", 0.3333, 0.1667, 0.3786], ["Ga", 0.5, 0.5, 0.3786], ["Ga", 0.6667, 0.8333, 0.3786], ["Ga", 0.5, 0.0, 0.3786], ["Ga", 0.6667, 0.3333, 0.3786], ["Ga", 0.8333, 0.6667, 0.3786], ["Ga", 0.8333, 0.1667, 0.3786], ["N", 0.1667, 0.6667, 0.3649], ["N", 0.3333, 1.0, 0.3649], ["N", 0.1667, 0.1667, 0.3649], ["N", 0.3333, 0.5, 0.3649], ["N", 0.5, 0.8333, 0.3649], ["N", 0.5, 0.3333, 0.3649], ["N", 0.6667, 0.6667, 0.3649], ["N", 0.8333, 1.0, 0.3649], ["N", 0.6667, 0.1667, 0.3649], ["N", 0.8333, 0.5, 0.3649], ["N", 0.0, 0.8333, 0.3649], ["N", 1.0, 0.3333, 0.3649], ["H", 0.3333, 1.0, 0.343], ["H", 0.1667, 0.1667, 0.343], ["H", 0.3333, 0.5, 0.343], ["H", 0.5, 0.8333, 0.343], ["H", 0.6667, 0.6667, 0.343], ["H", 0.6667, 0.1667, 0.343], ["H", 0.8333, 0.5, 0.343], ["H", 0.0, 0.8333, 0.343], ["H", 1.0, 0.3333, 0.343], ["Ga", 0.9988, 0.5036, 0.0031], ["Ga", 0.1528, 0.8294, 0.9986], ["Ga", 0.9857, 0.9974, 0.997], ["Ga", 0.1703, 0.3424, 0.9982], ["Ga", 0.3311, 0.6705, 0.0016], ["Ga", 0.326, 0.1647, 0.001], ["Ga", 0.5051, 0.5023, 0.002], ["Ga", 0.6648, 0.8361, 0.0017], ["Ga", 0.5014, 0.0048, 0.999], ["Ga", 0.6636, 0.331, 0.9997], ["Ga", 0.83, 0.6682, 0.0037], ["Ga", 0.8383, 0.1759, 0.9997], ["N", 0.1637, 0.6716, 0.0147], ["N", 0.3272, 0.9954, 0.0119], ["N", 0.1568, 0.1664, 0.0117], ["N", 0.3384, 0.5049, 0.014], ["N", 0.4982, 0.838, 0.0136], ["N", 0.496, 0.3285, 0.014], ["N", 0.6661, 0.6714, 0.016], ["N", 0.8299, 0.0063, 0.014], ["N", 0.6678, 0.1684, 0.0143], ["N", 0.8269, 0.4985, 0.0145], ["N", 0.9942, 0.8389, 0.0145], ["N", 0.0054, 0.3397, 0.0146], ["Ga", 0.1665, 0.668, 0.056], ["Ga", 0.3326, 0.9987, 0.0547], ["Ga", 0.164, 0.1664, 0.0544], ["Ga", 0.3337, 0.5001, 0.0556], ["Ga", 0.5001, 0.8345, 0.0555], ["Ga", 0.4999, 0.3323, 0.0557], ["Ga", 0.6664, 0.6675, 0.0568], ["Ga", 0.8339, 0.0013, 0.0554], ["Ga", 0.6673, 0.1667, 0.0555], ["Ga", 0.8318, 0.4989, 0.0562], ["Ga", 0.0002, 0.8354, 0.0558], ["Ga", 0.001, 0.3335, 0.0558], ["N", 0.0, 0.5, 0.0694], ["N", 0.1667, 0.8333, 0.0694], ["N", 0.0, 0.0, 0.0694], ["N", 0.1667, 0.3333, 0.0694], ["N", 0.3333, 0.6667, 0.0694], ["N", 0.3333, 0.1667, 0.0694], ["N", 0.5, 0.5, 0.0694], ["N", 0.6667, 0.8333, 0.0694], ["N", 0.5, 0.0, 0.0694], ["N", 0.6667, 0.3333, 0.0694], ["N", 0.8333, 0.6667, 0.0694], ["N", 0.8333, 0.1667, 0.0694], ["Ga", 0.0, 0.5, 0.1113], ["Ga", 0.1667, 0.8333, 0.1113], ["Ga", 0.0, 0.0, 0.1113], ["Ga", 0.1667, 0.3333, 0.1113], ["Ga", 0.3333, 0.6667, 0.1113], ["Ga", 0.3333, 0.1667, 0.1113], ["Ga", 0.5, 0.5, 0.1113], ["Ga", 0.6667, 0.8333, 0.1113], ["Ga", 0.5, 0.0, 0.1113], ["Ga", 0.6667, 0.3333, 0.1113], ["Ga", 0.8333, 0.6667, 0.1113], ["Ga", 0.8333, 0.1667, 0.1113], ["N", 0.1667, 0.6667, 0.125], ["N", 0.3333, 1.0, 0.125], ["N", 0.1667, 0.1667, 0.125], ["N", 0.3333, 0.5, 0.125], ["N", 0.5, 0.8333, 0.125], ["N", 0.5, 0.3333, 0.125], ["N", 0.6667, 0.6667, 0.125], ["N", 0.8333, 1.0, 0.125], ["N", 0.6667, 0.1667, 0.125], ["N", 0.8333, 0.5, 0.125], ["N", 0.0, 0.8333, 0.125], ["N", 1.0, 0.3333, 0.125], ["Ga", 0.1667, 0.6667, 0.1669], ["Ga", 0.3333, 1.0, 0.1669], ["Ga", 0.1667, 0.1667, 0.1669], ["Ga", 0.3333, 0.5, 0.1669], ["Ga", 0.5, 0.8333, 0.1669], ["Ga", 0.5, 0.3333, 0.1669], ["Ga", 0.6667, 0.6667, 0.1669], ["Ga", 0.8333, 1.0, 0.1669], ["Ga", 0.6667, 0.1667, 0.1669], ["Ga", 0.8333, 0.5, 0.1669], ["Ga", 0.0, 0.8333, 0.1669], ["Ga", 1.0, 0.3333, 0.1669], ["N", 0.0, 0.5, 0.1807], ["N", 0.1667, 0.8333, 0.1807], ["N", 0.0, 0.0, 0.1807], ["N", 0.1667, 0.3333, 0.1807], ["N", 0.3333, 0.6667, 0.1807], ["N", 0.3333, 0.1667, 0.1807], ["N", 0.5, 0.5, 0.1807], ["N", 0.6667, 0.8333, 0.1807], ["N", 0.5, 0.0, 0.1807], ["N", 0.6667, 0.3333, 0.1807], ["N", 0.8333, 0.6667, 0.1807], ["N", 0.8333, 0.1667, 0.1807], ["Ga", 0.0, 0.5, 0.2226], ["Ga", 0.1667, 0.8333, 0.2226], ["Ga", 0.0, 0.0, 0.2226], ["Ga", 0.1667, 0.3333, 0.2226], ["Ga", 0.3333, 0.6667, 0.2226], ["Ga", 0.3333, 0.1667, 0.2226], ["Ga", 0.5, 0.5, 0.2226], ["Ga", 0.6667, 0.8333, 0.2226], ["Ga", 0.5, 0.0, 0.2226], ["Ga", 0.6667, 0.3333, 0.2226], ["Ga", 0.8333, 0.6667, 0.2226], ["Ga", 0.8333, 0.1667, 0.2226], ["N", 0.1667, 0.6667, 0.2363], ["N", 0.3333, 1.0, 0.2363], ["N", 0.1667, 0.1667, 0.2363], ["N", 0.3333, 0.5, 0.2363], ["N", 0.5, 0.8333, 0.2363], ["N", 0.5, 0.3333, 0.2363], ["N", 0.6667, 0.6667, 0.2363], ["N", 0.8333, 1.0, 0.2363], ["N", 0.6667, 0.1667, 0.2363], ["N", 0.8333, 0.5, 0.2363], ["N", 0.0, 0.8333, 0.2363], ["N", 1.0, 0.3333, 0.2363], ["H", 0.3333, 1.0, 0.2582], ["H", 0.1667, 0.1667, 0.2582], ["H", 0.3333, 0.5, 0.2582], ["H", 0.5, 0.8333, 0.2582], ["H", 0.6667, 0.6667, 0.2582], ["H", 0.6667, 0.1667, 0.2582], ["H", 0.8333, 0.5, 0.2582], ["H", 0.0, 0.8333, 0.2582], ["H", 1.0, 0.3333, 0.2582], ["O", 0.0257, 0.3123, 0.7509], ["O", 0.8323, 0.6458, 0.6407], ["Ta", 0.8059, 0.5986, 0.8917], ["O", 0.3217, 0.1922, 0.7887], ["O", 0.7825, 0.3063, 0.7239], ["Ta", 0.2013, 0.0239, 0.7697], ["Ta", 0.0637, 0.8064, 0.836], ["O", 0.2904, 0.9575, 0.9175], ["O", 0.9519, 0.5551, 0.6945], ["O", 0.2266, 0.7638, 0.7249], ["Ta", 0.2833, 0.1173, 0.9241], ["O", 0.77, 0.9132, 0.806], ["O", 0.2196, 0.2905, 0.8185], ["O", 0.0942, 0.1754, 0.8579], ["Ta", 0.4602, 0.4589, 0.6795], ["Ta", 0.5873, 0.7163, 0.8988], ["B", 0.4224, 0.7084, 0.8452], ["B", 0.1849, 0.8833, 0.6681], ["O", 0.5752, 0.5067, 0.9663], ["O", 0.1504, 0.3418, 0.6389], ["O", 0.8171, 0.6377, 0.7262], ["O", 0.3135, 0.6866, 0.9631], ["O", 0.6192, 0.6945, 0.7737], ["O", 0.2134, 0.4045, 0.9609], ["O", 0.5016, 0.8533, 0.7576], ["O", 0.7808, 0.5687, 0.8022], ["B", 0.6767, 0.1986, 0.7078], ["O", 0.9795, 0.5479, 0.7536], ["Ta", 0.508, 0.2481, 0.8661], ["O", 0.6168, 0.4474, 0.7472], ["O", 0.3375, 0.2342, 0.8545], ["O", 0.4666, 0.4256, 0.8039], ["O", 0.4054, 0.1466, 0.6358], ["O", 0.5018, 0.6475, 0.6811], ["Ta", 0.1225, 0.2031, 0.6641], ["O", 0.656, 0.857, 0.6394], ["O", 0.7015, 0.1739, 0.9217], ["O", 0.0817, 0.8082, 0.9616], ["O", 0.4933, 0.4763, 0.6403], ["O", 0.3078, 0.2633, 0.673], ["O", 0.6454, 0.4308, 0.874], ["Ta", 0.0255, 0.6976, 0.7274], ["O", 0.1966, 0.8711, 0.8648], ["Ta", 0.7312, 0.0578, 0.8956], ["B", 0.4033, 0.0408, 0.6499], ["B", 0.6847, 0.5931, 0.9509], ["O", 0.3441, 0.9979, 0.7552], ["O", 0.5505, 0.8815, 0.8946], ["O", 0.4532, 0.6992, 0.8164], ["O", 0.0377, 0.0578, 0.7841], ["Ta", 0.257, 0.5524, 0.9347], ["O", 0.306, 0.1596, 0.962], ["O", 0.8809, 0.2236, 0.9615], ["O", 0.0703, 0.429, 0.9173], ["Ta", 0.9515, 0.0494, 0.8169], ["O", 0.6947, 0.1882, 0.6798], ["O", 0.8247, 0.1842, 0.6406], ["O", 0.0576, 0.2216, 0.6995], ["B", 0.0536, 0.1479, 0.8868], ["O", 0.9267, 0.6568, 0.8614], ["O", 0.2812, 0.3692, 0.7702], ["O", 0.0549, 0.8498, 0.7494], ["O", 0.5383, 0.0453, 0.9599], ["Ta", 0.6197, 0.5324, 0.7819], ["O", 0.7585, 0.9038, 0.9173], ["B", 0.226, 0.2404, 0.844], ["Ta", 0.418, 0.9145, 0.7302], ["O", 0.4665, 0.6519, 0.8655], ["O", 0.8299, 0.4602, 0.9123], ["O", 0.5603, 0.1038, 0.722], ["O", 0.584, 0.9903, 0.8112], ["O", 0.6086, 0.2486, 0.8316], ["O", 0.9484, 0.7382, 0.9181], ["O", 0.1968, 0.1394, 0.7367], ["Ta", 0.5814, 0.8354, 0.7922], ["O", 0.6852, 0.2998, 0.9603], ["O", 0.3149, 0.9857, 0.6742], ["O", 0.2696, 0.7045, 0.9073], ["O", 0.4726, 0.9726, 0.6404], ["O", 0.6751, 0.617, 0.9226], ["O", 0.3397, 0.6817, 0.6389], ["Ta", 0.3444, 0.8684, 0.8863], ["O", 0.0201, 0.5268, 0.6377], ["O", 0.3592, 0.782, 0.8509], ["O", 0.476, 0.8713, 0.6948], ["O", 0.9303, 0.1381, 0.8942], ["B", 0.7486, 0.2372, 0.6528], ["O", 0.4255, 0.5778, 0.9195], ["Ta", 0.1879, 0.3006, 0.735], ["O", 0.62, 0.4742, 0.6972], ["B", 0.6925, 0.5244, 0.7227], ["O", 0.4814, 0.0713, 0.8767], ["O", 0.9253, 0.9694, 0.9581], ["O", 0.8567, 0.4011, 0.7999], ["B", 0.6325, 0.1677, 0.949], ["O", 0.9049, 0.1928, 0.8193], ["B", 0.9627, 0.743, 0.9467], ["Ta", 0.4947, 0.7914, 0.6609], ["O", 0.0157, 0.6397, 0.813], ["O", 0.1698, 0.9153, 0.8046], ["O", 0.7147, 0.3273, 0.64], ["B", 0.8888, 0.5375, 0.8054], ["O", 0.9869, 0.5154, 0.9641], ["O", 0.7379, 0.1784, 0.7755], ["O", 0.038, 0.0364, 0.6425], ["O", 0.1467, 0.816, 0.6411], ["B", 0.3197, 0.3175, 0.7949], ["Ta", 0.7231, 0.1802, 0.8166], ["Ta", 0.905, 0.3764, 0.9374], ["O", 0.8255, 0.663, 0.9625], ["B", 0.793, 0.9058, 0.9475], ["O", 0.6732, 0.8286, 0.9627], ["Ta", 0.9757, 0.6373, 0.6591], ["Ta", 0.8836, 0.3473, 0.7578], ["O", 0.3328, 0.4343, 0.7123], ["O", 0.4441, 0.249, 0.9073], ["O", 0.1368, 0.1323, 0.9059], ["O", 0.0757, 0.8144, 0.6866], ["O", 0.7201, 0.7106, 0.8755], ["O", 0.7279, 0.1139, 0.8593], ["O", 0.9746, 0.9144, 0.8395]]}, "structure_after_r2scan": {"lattice_angstrom": [[9.567, 5.524, 0.0], [-9.567, 5.524, 0.0], [0.0, 0.0, 46.672]], "sites_fractional": [["Ga", 0.0, 0.4963, 0.5983], ["Ga", 0.1652, 0.8291, 0.5993], ["Ga", 0.005, 0.0012, 0.6027], ["Ga", 0.1664, 0.3338, 0.6], ["Ga", 0.3322, 0.6638, 0.5983], ["Ga", 0.3449, 0.1656, 0.6004], ["Ga", 0.4996, 0.4958, 0.6016], ["Ga", 0.6687, 0.8356, 0.6009], ["Ga", 0.4983, 0.9953, 0.5998], ["Ga", 0.6706, 0.3291, 0.603], ["Ga", 0.8303, 0.6611, 0.6012], ["Ga", 0.8326, 0.1668, 0.6023], ["N", 0.167, 0.6655, 0.5859], ["N", 0.3302, 0.9928, 0.5861], ["N", 0.1745, 0.1673, 0.5885], ["N", 0.3344, 0.4972, 0.587], ["N", 0.5009, 0.8312, 0.5862], ["N", 0.5076, 0.3348, 0.5874], ["N", 0.666, 0.666, 0.5885], ["N", 0.8385, 0.0018, 0.5886], ["N", 0.6644, 0.1614, 0.5872], ["N", 0.8326, 0.4974, 0.5867], ["N", 0.9979, 0.8317, 0.5882], ["N", 0.9987, 0.3295, 0.5864], ["Ga", 0.1668, 0.6669, 0.5446], ["Ga", 0.3331, 0.9991, 0.5449], ["Ga", 0.1679, 0.1665, 0.5461], ["Ga", 0.3337, 0.4992, 0.5453], ["Ga", 0.5006, 0.8338, 0.545], ["Ga", 0.502, 0.3339, 0.5459], ["Ga", 0.6664, 0.6665, 0.5461], ["Ga", 0.8344, 0.0009, 0.5463], ["Ga", 0.6666, 0.1666, 0.5458], ["Ga", 0.8323, 0.4993, 0.5455], ["Ga", 0.9992, 0.8333, 0.5459], ["Ga", 0.9993, 0.3323, 0.5451], ["N", 0.0, 0.5, 0.5318], ["N", 0.1667, 0.8333, 0.5318], ["N", 0.0, 0.0, 0.5318], ["N", 0.1667, 0.3333, 0.5318], ["N", 0.3333, 0.6667, 0.5318], ["N", 0.3333, 0.1667, 0.5318], ["N", 0.5, 0.5, 0.5318], ["N", 0.6667, 0.8333, 0.5318], ["N", 0.5, 0.0, 0.5318], ["N", 0.6667, 0.3333, 0.5318], ["N", 0.8333, 0.6667, 0.5318], ["N", 0.8333, 0.1667, 0.5318], ["Ga", 0.0, 0.5, 0.4899], ["Ga", 0.1667, 0.8333, 0.4899], ["Ga", 0.0, 0.0, 0.4899], ["Ga", 0.1667, 0.3333, 0.4899], ["Ga", 0.3333, 0.6667, 0.4899], ["Ga", 0.3333, 0.1667, 0.4899], ["Ga", 0.5, 0.5, 0.4899], ["Ga", 0.6667, 0.8333, 0.4899], ["Ga", 0.5, 0.0, 0.4899], ["Ga", 0.6667, 0.3333, 0.4899], ["Ga", 0.8333, 0.6667, 0.4899], ["Ga", 0.8333, 0.1667, 0.4899], ["N", 0.1667, 0.6667, 0.4762], ["N", 0.3333, 1.0, 0.4762], ["N", 0.1667, 0.1667, 0.4762], ["N", 0.3333, 0.5, 0.4762], ["N", 0.5, 0.8333, 0.4762], ["N", 0.5, 0.3333, 0.4762], ["N", 0.6667, 0.6667, 0.4762], ["N", 0.8333, 1.0, 0.4762], ["N", 0.6667, 0.1667, 0.4762], ["N", 0.8333, 0.5, 0.4762], ["N", 0.0, 0.8333, 0.4762], ["N", 1.0, 0.3333, 0.4762], ["Ga", 0.1667, 0.6667, 0.4342], ["Ga", 0.3333, 1.0, 0.4342], ["Ga", 0.1667, 0.1667, 0.4342], ["Ga", 0.3333, 0.5, 0.4342], ["Ga", 0.5, 0.8333, 0.4342], ["Ga", 0.5, 0.3333, 0.4342], ["Ga", 0.6667, 0.6667, 0.4342], ["Ga", 0.8333, 1.0, 0.4342], ["Ga", 0.6667, 0.1667, 0.4342], ["Ga", 0.8333, 0.5, 0.4342], ["Ga", 0.0, 0.8333, 0.4342], ["Ga", 1.0, 0.3333, 0.4342], ["N", 0.0, 0.5, 0.4205], ["N", 0.1667, 0.8333, 0.4205], ["N", 0.0, 0.0, 0.4205], ["N", 0.1667, 0.3333, 0.4205], ["N", 0.3333, 0.6667, 0.4205], ["N", 0.3333, 0.1667, 0.4205], ["N", 0.5, 0.5, 0.4205], ["N", 0.6667, 0.8333, 0.4205], ["N", 0.5, 0.0, 0.4205], ["N", 0.6667, 0.3333, 0.4205], ["N", 0.8333, 0.6667, 0.4205], ["N", 0.8333, 0.1667, 0.4205], ["Ga", 0.0, 0.5, 0.3786], ["Ga", 0.1667, 0.8333, 0.3786], ["Ga", 0.0, 0.0, 0.3786], ["Ga", 0.1667, 0.3333, 0.3786], ["Ga", 0.3333, 0.6667, 0.3786], ["Ga", 0.3333, 0.1667, 0.3786], ["Ga", 0.5, 0.5, 0.3786], ["Ga", 0.6667, 0.8333, 0.3786], ["Ga", 0.5, 0.0, 0.3786], ["Ga", 0.6667, 0.3333, 0.3786], ["Ga", 0.8333, 0.6667, 0.3786], ["Ga", 0.8333, 0.1667, 0.3786], ["N", 0.1667, 0.6667, 0.3649], ["N", 0.3333, 1.0, 0.3649], ["N", 0.1667, 0.1667, 0.3649], ["N", 0.3333, 0.5, 0.3649], ["N", 0.5, 0.8333, 0.3649], ["N", 0.5, 0.3333, 0.3649], ["N", 0.6667, 0.6667, 0.3649], ["N", 0.8333, 1.0, 0.3649], ["N", 0.6667, 0.1667, 0.3649], ["N", 0.8333, 0.5, 0.3649], ["N", 0.0, 0.8333, 0.3649], ["N", 1.0, 0.3333, 0.3649], ["H", 0.3333, 1.0, 0.343], ["H", 0.1667, 0.1667, 0.343], ["H", 0.3333, 0.5, 0.343], ["H", 0.5, 0.8333, 0.343], ["H", 0.6667, 0.6667, 0.343], ["H", 0.6667, 0.1667, 0.343], ["H", 0.8333, 0.5, 0.343], ["H", 0.0, 0.8333, 0.343], ["H", 1.0, 0.3333, 0.343], ["Ga", 1.0, 0.503, 0.0027], ["Ga", 0.1558, 0.8302, 0.9986], ["Ga", 0.9882, 0.9975, 0.9975], ["Ga", 0.1724, 0.3421, 0.9985], ["Ga", 0.3325, 0.6708, 0.0017], ["Ga", 0.3278, 0.1635, 0.0012], ["Ga", 0.5075, 0.5017, 0.002], ["Ga", 0.6664, 0.8355, 0.0016], ["Ga", 0.5035, 0.0056, 0.9988], ["Ga", 0.665, 0.3314, 0.9991], ["Ga", 0.8322, 0.6681, 0.0038], ["Ga", 0.8402, 0.1757, 0.9998], ["N", 0.1646, 0.6711, 0.0146], ["N", 0.3295, 0.9948, 0.0122], ["N", 0.1593, 0.1664, 0.0117], ["N", 0.341, 0.5057, 0.0139], ["N", 0.5005, 0.8385, 0.0134], ["N", 0.4972, 0.3276, 0.014], ["N", 0.6683, 0.6715, 0.0159], ["N", 0.8313, 0.0058, 0.0139], ["N", 0.6698, 0.1693, 0.0141], ["N", 0.8286, 0.4981, 0.0143], ["N", 0.9966, 0.8386, 0.0145], ["N", 0.0072, 0.3399, 0.0145], ["Ga", 0.1664, 0.6679, 0.056], ["Ga", 0.3329, 0.9984, 0.0548], ["Ga", 0.1644, 0.1664, 0.0546], ["Ga", 0.334, 0.5003, 0.0556], ["Ga", 0.5005, 0.8348, 0.0554], ["Ga", 0.5001, 0.3321, 0.0557], ["Ga", 0.6667, 0.6676, 0.0568], ["Ga", 0.8338, 0.0013, 0.0554], ["Ga", 0.6674, 0.1668, 0.0554], ["Ga", 0.8319, 0.4987, 0.0561], ["Ga", 0.0004, 0.8353, 0.0558], ["Ga", 0.0011, 0.3336, 0.0558], ["N", 0.0, 0.5, 0.0694], ["N", 0.1667, 0.8333, 0.0694], ["N", 0.0, 0.0, 0.0694], ["N", 0.1667, 0.3333, 0.0694], ["N", 0.3333, 0.6667, 0.0694], ["N", 0.3333, 0.1667, 0.0694], ["N", 0.5, 0.5, 0.0694], ["N", 0.6667, 0.8333, 0.0694], ["N", 0.5, 0.0, 0.0694], ["N", 0.6667, 0.3333, 0.0694], ["N", 0.8333, 0.6667, 0.0694], ["N", 0.8333, 0.1667, 0.0694], ["Ga", 0.0, 0.5, 0.1113], ["Ga", 0.1667, 0.8333, 0.1113], ["Ga", 0.0, 0.0, 0.1113], ["Ga", 0.1667, 0.3333, 0.1113], ["Ga", 0.3333, 0.6667, 0.1113], ["Ga", 0.3333, 0.1667, 0.1113], ["Ga", 0.5, 0.5, 0.1113], ["Ga", 0.6667, 0.8333, 0.1113], ["Ga", 0.5, 0.0, 0.1113], ["Ga", 0.6667, 0.3333, 0.1113], ["Ga", 0.8333, 0.6667, 0.1113], ["Ga", 0.8333, 0.1667, 0.1113], ["N", 0.1667, 0.6667, 0.125], ["N", 0.3333, 1.0, 0.125], ["N", 0.1667, 0.1667, 0.125], ["N", 0.3333, 0.5, 0.125], ["N", 0.5, 0.8333, 0.125], ["N", 0.5, 0.3333, 0.125], ["N", 0.6667, 0.6667, 0.125], ["N", 0.8333, 1.0, 0.125], ["N", 0.6667, 0.1667, 0.125], ["N", 0.8333, 0.5, 0.125], ["N", 0.0, 0.8333, 0.125], ["N", 1.0, 0.3333, 0.125], ["Ga", 0.1667, 0.6667, 0.1669], ["Ga", 0.3333, 1.0, 0.1669], ["Ga", 0.1667, 0.1667, 0.1669], ["Ga", 0.3333, 0.5, 0.1669], ["Ga", 0.5, 0.8333, 0.1669], ["Ga", 0.5, 0.3333, 0.1669], ["Ga", 0.6667, 0.6667, 0.1669], ["Ga", 0.8333, 1.0, 0.1669], ["Ga", 0.6667, 0.1667, 0.1669], ["Ga", 0.8333, 0.5, 0.1669], ["Ga", 0.0, 0.8333, 0.1669], ["Ga", 1.0, 0.3333, 0.1669], ["N", 0.0, 0.5, 0.1807], ["N", 0.1667, 0.8333, 0.1807], ["N", 0.0, 0.0, 0.1807], ["N", 0.1667, 0.3333, 0.1807], ["N", 0.3333, 0.6667, 0.1807], ["N", 0.3333, 0.1667, 0.1807], ["N", 0.5, 0.5, 0.1807], ["N", 0.6667, 0.8333, 0.1807], ["N", 0.5, 0.0, 0.1807], ["N", 0.6667, 0.3333, 0.1807], ["N", 0.8333, 0.6667, 0.1807], ["N", 0.8333, 0.1667, 0.1807], ["Ga", 0.0, 0.5, 0.2226], ["Ga", 0.1667, 0.8333, 0.2226], ["Ga", 0.0, 0.0, 0.2226], ["Ga", 0.1667, 0.3333, 0.2226], ["Ga", 0.3333, 0.6667, 0.2226], ["Ga", 0.3333, 0.1667, 0.2226], ["Ga", 0.5, 0.5, 0.2226], ["Ga", 0.6667, 0.8333, 0.2226], ["Ga", 0.5, 0.0, 0.2226], ["Ga", 0.6667, 0.3333, 0.2226], ["Ga", 0.8333, 0.6667, 0.2226], ["Ga", 0.8333, 0.1667, 0.2226], ["N", 0.1667, 0.6667, 0.2363], ["N", 0.3333, 1.0, 0.2363], ["N", 0.1667, 0.1667, 0.2363], ["N", 0.3333, 0.5, 0.2363], ["N", 0.5, 0.8333, 0.2363], ["N", 0.5, 0.3333, 0.2363], ["N", 0.6667, 0.6667, 0.2363], ["N", 0.8333, 1.0, 0.2363], ["N", 0.6667, 0.1667, 0.2363], ["N", 0.8333, 0.5, 0.2363], ["N", 0.0, 0.8333, 0.2363], ["N", 1.0, 0.3333, 0.2363], ["H", 0.3333, 1.0, 0.2582], ["H", 0.1667, 0.1667, 0.2582], ["H", 0.3333, 0.5, 0.2582], ["H", 0.5, 0.8333, 0.2582], ["H", 0.6667, 0.6667, 0.2582], ["H", 0.6667, 0.1667, 0.2582], ["H", 0.8333, 0.5, 0.2582], ["H", 0.0, 0.8333, 0.2582], ["H", 1.0, 0.3333, 0.2582], ["O", 0.0223, 0.299, 0.7516], ["O", 0.833, 0.6408, 0.6409], ["Ta", 0.8138, 0.5978, 0.8912], ["O", 0.3242, 0.1665, 0.7852], ["O", 0.7797, 0.2793, 0.7233], ["Ta", 0.1988, 0.0068, 0.7637], ["Ta", 0.0721, 0.8024, 0.8331], ["O", 0.288, 0.9434, 0.9147], ["O", 0.9537, 0.5362, 0.6941], ["O", 0.2155, 0.7258, 0.73], ["Ta", 0.2843, 0.1018, 0.9245], ["O", 0.7904, 0.9058, 0.801], ["O", 0.1984, 0.2318, 0.8174], ["O", 0.1169, 0.2047, 0.8633], ["Ta", 0.4511, 0.4487, 0.6796], ["Ta", 0.5924, 0.7097, 0.9006], ["B", 0.4398, 0.6976, 0.8467], ["B", 0.1827, 0.8722, 0.667], ["O", 0.5873, 0.5027, 0.9674], ["O", 0.1406, 0.3323, 0.6392], ["O", 0.813, 0.6209, 0.7232], ["O", 0.3139, 0.6851, 0.9632], ["O", 0.6238, 0.668, 0.7747], ["O", 0.2154, 0.4006, 0.9611], ["O", 0.4964, 0.8185, 0.7592], ["O", 0.7709, 0.5359, 0.8044], ["B", 0.6776, 0.1665, 0.7079], ["O", 0.9569, 0.5266, 0.7547], ["Ta", 0.514, 0.2415, 0.8667], ["O", 0.624, 0.4315, 0.748], ["O", 0.3451, 0.2273, 0.854], ["O", 0.4507, 0.3955, 0.8041], ["O", 0.4196, 0.1502, 0.6347], ["O", 0.4962, 0.6389, 0.6816], ["Ta", 0.1127, 0.1918, 0.6639], ["O", 0.6479, 0.8492, 0.6397], ["O", 0.7053, 0.1712, 0.9213], ["O", 0.0897, 0.8116, 0.9612], ["O", 0.4883, 0.4701, 0.6405], ["O", 0.2992, 0.254, 0.6716], ["O", 0.6516, 0.4242, 0.8739], ["Ta", 0.0203, 0.6725, 0.7271], ["O", 0.2126, 0.8616, 0.8601], ["Ta", 0.7399, 0.0536, 0.8966], ["B", 0.4017, 0.0379, 0.6492], ["B", 0.6938, 0.5875, 0.9511], ["O", 0.3446, 0.9852, 0.7484], ["O", 0.5591, 0.8754, 0.8949], ["O", 0.4852, 0.6868, 0.8196], ["O", 0.0431, 0.0548, 0.7752], ["Ta", 0.2629, 0.5505, 0.9353], ["O", 0.3115, 0.1463, 0.9623], ["O", 0.8825, 0.2202, 0.9615], ["O", 0.0785, 0.4271, 0.917], ["Ta", 0.9756, 0.0505, 0.8107], ["O", 0.6769, 0.1714, 0.6791], ["O", 0.8204, 0.1759, 0.6412], ["O", 0.0462, 0.2032, 0.6997], ["B", 0.0648, 0.1556, 0.8903], ["O", 0.9316, 0.6675, 0.8604], ["O", 0.2701, 0.3395, 0.7702], ["O", 0.0502, 0.8357, 0.7451], ["O", 0.5417, 0.0444, 0.9596], ["Ta", 0.6124, 0.5021, 0.7835], ["O", 0.7667, 0.8999, 0.9176], ["B", 0.2258, 0.2246, 0.8457], ["Ta", 0.4133, 0.8791, 0.7314], ["O", 0.4654, 0.6342, 0.869], ["O", 0.8418, 0.4588, 0.9108], ["O", 0.5814, 0.0534, 0.7227], ["O", 0.5963, 0.9722, 0.8118], ["O", 0.6137, 0.2327, 0.8326], ["O", 0.9544, 0.7351, 0.9179], ["O", 0.2093, 0.1316, 0.7318], ["Ta", 0.5968, 0.819, 0.7926], ["O", 0.6886, 0.2992, 0.9596], ["O", 0.3064, 0.9859, 0.672], ["O", 0.2815, 0.6989, 0.9061], ["O", 0.464, 0.9616, 0.6399], ["O", 0.6809, 0.606, 0.9227], ["O", 0.3354, 0.6651, 0.6377], ["Ta", 0.3558, 0.8612, 0.8845], ["O", 0.0227, 0.5212, 0.637], ["O", 0.3787, 0.7753, 0.8498], ["O", 0.4235, 0.835, 0.6926], ["O", 0.9393, 0.1444, 0.8975], ["B", 0.7433, 0.2288, 0.6532], ["O", 0.4354, 0.5748, 0.9229], ["Ta", 0.18, 0.282, 0.7343], ["O", 0.6036, 0.4551, 0.6983], ["B", 0.6877, 0.5079, 0.7225], ["O", 0.492, 0.0645, 0.8774], ["O", 0.9299, 0.9666, 0.9587], ["O", 0.8639, 0.3828, 0.8018], ["B", 0.6368, 0.167, 0.9486], ["O", 0.9119, 0.1766, 0.8176], ["B", 0.9698, 0.7422, 0.9466], ["Ta", 0.4827, 0.7776, 0.6604], ["O", 0.0125, 0.6259, 0.8131], ["O", 0.1619, 0.8961, 0.7991], ["O", 0.7201, 0.3272, 0.6405], ["B", 0.8867, 0.5166, 0.8067], ["O", 0.9902, 0.512, 0.9634], ["O", 0.7304, 0.1637, 0.7761], ["O", 0.033, 0.0261, 0.6422], ["O", 0.1408, 0.8058, 0.6401], ["B", 0.3129, 0.2832, 0.7933], ["Ta", 0.729, 0.1652, 0.8175], ["Ta", 0.9118, 0.3729, 0.9368], ["O", 0.8343, 0.6625, 0.9625], ["B", 0.7989, 0.9029, 0.9479], ["O", 0.6772, 0.8242, 0.9625], ["Ta", 0.9722, 0.6236, 0.6591], ["Ta", 0.8763, 0.3278, 0.758], ["O", 0.32, 0.4232, 0.7121], ["O", 0.4441, 0.2353, 0.9073], ["O", 0.135, 0.1174, 0.9086], ["O", 0.0819, 0.7948, 0.6867], ["O", 0.7243, 0.707, 0.8762], ["O", 0.7393, 0.1036, 0.8597], ["O", 0.0015, 0.9312, 0.8368]]}, "definitions": "The barrier for holes is the channel's valence edge less the insulator's, and that for electrons is the insulator's conduction edge less the channel's. By our own rule, the glass's valence edge passes over one filled level for every 20 anions, which in oxides usually puts it 0.2 to 0.7 eV under the highest, and with nitrogen can put it further. Its conduction edge passes over up to as many empty levels that are spread over fewer than ten atoms.", "run_times": ["r²SCAN and HSE06 on the channel's crystal (4 atoms): 11 s on 16 vCPUs (Intel Xeon).", "melt, quench and vibrations of the glass with PET-MAD, 6 runs (105 atoms): 1,685 to 2,879 s each on 4 vCPUs (AMD EPYC).", "r²SCAN relaxation of the glass in the DFT code, 6 runs (105 atoms): 260 to 585 s each on 16 vCPUs (AMD EPYC, Intel Xeon).", "levels of the glass in the DFT code, once with HSE06 and twice with dielectric-dependent PBE0, 6 runs (105 atoms): 234 to 442 s each on 16 vCPUs (AMD EPYC).", "melt and quench of the insulator on the channel with PET-MAD, 10 runs (289 atoms): 1,073 to 2,829 s each on 16 vCPUs (AMD EPYC).", "r²SCAN relaxation of the stack in the DFT code, 10 runs (379 atoms): 399 to 1,806 s each on 16 vCPUs (AMD EPYC, Intel Xeon)."]}